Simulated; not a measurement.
{"formula": "Li3Pa2PuSe6", "space_group": "C2/m", "property": "effective masses", "method": {"name": "r²SCAN without spin–orbit coupling or phonons, as the bare bands' conductivity masses, averaged over each edge's carriers at 300 K", "program": "The DFT code and BoltzTraP2 26.3.1"}, "notes": ["A carrier's mass is the harmonic mean over directions.", "The distance to the next band is the least at one k-point, among the states within 0.1 eV of the edge.", "The moments are held in their order, which a real crystal may have lost at 300 K. Another order, even of nearly the same energy, can halve or double a heavy mass.", "In reality an actinide's 5f bands are much changed by spin–orbit coupling and by correlation, which are left out, so the figures for any edge that is made of them are only a rough guide.", "The remaining notes are on the crystal's structure and ground state.", "Few compounds of Pa have been made, so a missing competing phase is likelier than usual.", "A partly filled 5f shell has several states in r²SCAN, and a calculation can end in one that is up to 0.1 eV per atom above the lowest, with another gap and another ranking of the magnetic orders.", "The ground state's moments on protactinium and plutonium are the spins alone, without the orbital moments that spin–orbit coupling brings. The real moments on protactinium and plutonium, and their order, may be quite different, or they may vanish.", "r²SCAN puts the filled 5f levels of protactinium and plutonium too high and the empty ones too low, so the real gap may be much wider than r²SCAN's.", "The ground state's band edges weren't searched for again with spin–orbit coupling, so its gap with that may be too wide. The ground state's two gaps alone don't show whether spin–orbit coupling has inverted the bands.", "r²SCAN can choose the wrong magnetic order, or give one to a crystal that really has none."], "caution": "Some of these results are doubtful; see the notes after them.", "values": {"electron_mass_mₑ": 2.3, "electron_masses_by_direction_mₑ": {"along a": 1.5, "along b": 1.7, "normal to the ab plane": 20}, "electron_density_of_states_mass_mₑ": 4.8, "effective_density_of_conduction_states_at_300_K_per_cm3": 2.6e+20, "distance_to_the_next_conduction_band_of_its_spin_eV": 0.0, "hole_mass_mₑ": 3.2, "hole_masses_by_direction_mₑ": {"at 2° from a": 2.1, "along b": 2.4, "at 2° from the normal to the ab plane": 21}, "hole_density_of_states_mass_mₑ": 6.1, "effective_density_of_valence_states_at_300_K_per_cm3": 3.8e+20, "distance_to_the_next_valence_band_of_its_spin_eV": 0.0}, "structure": {"cell": {"a": 7.033, "b": 12.168, "c": 7.056, "beta": 109.41}, "sites": [["Li", "2a", 0, 0, 0], ["Li", "4g", 0, 0.3335, 0], ["Pa", "4h", 0, 0.1657, 0.5], ["Pu", "2d", 0, 0.5, 0.5], ["Se", "4i", 0.2487, 0, 0.7634], ["Se", "8j", 0.2436, 0.1703, 0.2402]], "relaxed_in": "r²SCAN", "starting_structure": "a calculated one from the Alexandria database"}, "ground_state": {"method": "r²SCAN", "program": "dft", "energy_above_hull_meV_per_atom": 26, "magnetic_order": "antiferromagnetic"}, "notes_on_the_results": {"notes": ["HSE06 leaves no gap, so the real crystal may be a semimetal without these band edges.", "The magnetic cell is twice as large as the crystal's primitive cell. That folds the bands, so the next band can be the same one, brought from another wavevector."], "on_the_method": {"known_error": "We have no test on magnets or on bands as narrow as its holes', whose masses depend strongly on the functional, and whose real carriers often hop as small polarons."}}, "run_times": {"this_property": ["r²SCAN single point with band energies, 7 runs (24 atoms, 75 k-points, spin-polarised): from 2.6 min (bands at 23 k-points) to 11 min (bands at 261 k-points) on 16 vCPUs, summing to 32 min.", "BoltzTraP2, band interpolation and Boltzmann transport (24 atoms, 24 bands, 497 irreducible k-points): 30 s on 4 vCPUs (Intel Xeon).", "Together these used 8.5 vCPU-hours."]}}